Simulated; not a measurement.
{"material": "BaAg", "space_group": "Pnma (62)", "method": "Plane-wave PAW DFT in our DFT code, on a perfect, fully ordered crystal, which may really be disordered, or stable only at another pressure or temperature. The main method, r²SCAN, relaxed it at 0 K within its space group, and searched its primitive cell for a lower electronic or magnetic state. Its Fermi surface is in r²SCAN, PBEsol, LAK (the meta-GGA of Lebeda, Aschebrock and Kümmel), HSE06 and r²SCAN with spin–orbit coupling, all from that structure and any moments, with no further search. Spin–orbit coupling is left out unless it's named. The interpolated bands were cut into sheets at a row of energies, for a thermal mean at 295 K, and Chambers's formula was summed over the electrons' semiclassical orbits on them, without magnetic breakdown. Except in any section on phonons, the scattering isn't calculated. Every state is assumed to have either the same mean free path λ or the same relaxation time, whose size then cancels from the weak-field Hall coefficient. In r²SCAN with spin–orbit coupling the sheets are the program's coarser ones, since the run with the usual ones failed. The Hall tensors for assumed scattering in r²SCAN with spin–orbit coupling, at 295 K, and any bands' parts of them, come instead from further runs, in which our own code summed the weak-field limit of Chambers's formula over the sheets' triangles, with no orbits. Those sheets were cut at the usual accuracy, though in r²SCAN with spin–orbit coupling without the program's optional refinement.", "definitions": "The Hall tensor R is that of E = (R B) × J, and is negative for electrons. Its mean is a third of its trace. The Hall density is 1/|eR|, from that mean, and counts the carriers only for a single round pocket. ρλ is the resistivity times an equal path, and its mean is that of the mean conductivity. The Hall mobility is the size of the mean R over the mean resistivity, so in an anisotropic metal it mixes directions. It's left out where the anisotropy is extreme, or puts it above the mobility for every choice of axes. The ballistic conductance is per area of the named plane. x lies along a, y in the plane of a and b, and z at right angles to both.", "tests": "Our tests, as shares of a Hall tensor's largest component (or of 0.5e-10 m³/C, if that is more), for assumed scattering: in the main method, finer meshes and sheets moved about 4,000 metals' tensors at 0 K by a median 0.3%, about one in 100 by over 10%, and the worst by 56%. Our own sum over the triangles stands in for the orbits where the usual sheets failed, where ρλ differs over tenfold between directions, or where the tensors at 0 and 295 K lie very far apart. In PBEsol, VASP with BoltzTraP2 repeated 131 cells of up to 8 atoms within a median 2.5% for equal paths and 5% for equal times, though a tenth were over about 20% off, and the worst 73%. The finer settings moved the mean transverse magnetoresistance at 100 T nm by a median 0.3% of itself and up to 20%, where it's over 0.001%. HSE06's k-mesh is twice as coarse as the others', and neither it nor the phonons' meshes were tested.", "lab_check": "Our Hall coefficients missed their lab check, which was fixed beforehand for equal paths. In 15 nonmagnetic compounds at room temperature, two of them silicides and none an aluminide, the main method's differed from the measured ones by a median 59%, with one sign wrong, and 5 of 14 elements' signs were wrong too. For equal times the compounds' differed by 57%, with no sign wrong. With the phonons' own scattering they differed by 39%, with no sign wrong, in the 14 that gave a value. Most of the measurements are of films or were read off figures, and three doubtful ones were left out. Other studies of three of our worst misses, which we looked for only afterwards, differ from those used by up to tenfold and lie nearer to ours, so these figures may overstate our errors up to twofold.", "series": ["The Ag–Ba system: Hall coefficients"], "doubts": ["Some of these results are doubtful; see the notes after them."], "with_the_phonons'_scattering": "Its phonons weren't calculated, so its stability is unchecked too.", "Hall_coefficient_at_295_K_for_assumed_scattering_1e-10_m3_C": {"r²SCAN": {"equal_mean_free_paths": {"field along a": -0.077, "field along b": -6.11, "field along c": 0.189, "mean": -2.0}, "equal_relaxation_times": {"field along a": 5.46, "field along b": -8.79, "field along c": 8.59, "mean": 1.75}}, "PBEsol": {"equal_mean_free_paths": {"field along a": 0.686, "field along b": -6.08, "field along c": 1.17, "mean": -1.41}, "equal_relaxation_times": {"field along a": 5.25, "field along b": -9.37, "field along c": 8.48, "mean": 1.45}}, "LAK": {"equal_mean_free_paths": {"field along a": -1.2, "field along b": -7.55, "field along c": -1.33, "mean": -3.36}, "equal_relaxation_times": {"field along a": 4.05, "field along b": -11.0, "field along c": 6.42, "mean": -0.177}}, "HSE06": {"equal_mean_free_paths": {"field along a": 1.18, "field along b": -6.68, "field along c": -1.16, "mean": -2.22}, "equal_relaxation_times": {"field along a": 5.06, "field along b": -10.2, "field along c": 6.29, "mean": 0.398}}, "r²SCAN with spin–orbit coupling": {"equal_mean_free_paths": {"field along a": 0.565, "field along b": -6.27, "field along c": 0.082, "mean": -1.88}, "equal_relaxation_times": {"field along a": 6.24, "field along b": -8.19, "field along c": 7.73, "mean": 1.92}}}, "its_mean_for_equal_paths": {"sign": "All 5 methods with a value have it negative, though they share that assumption.", "range_across_methods_1e-10_m3_C": 1.95, "as_percent_of_their_mean_size": 90.0, "equal_times_give_the_opposite_sign_in": ["r²SCAN", "PBEsol", "HSE06", "r²SCAN with spin–orbit coupling"]}, "from_that_mean": {"LAK": {"sign": "as of electrons", "Hall_density_1e22_per_cm3": 1.86, "Hall_density_per_atom": 0.671, "Hall_mobility_for_each_nm_of_path_cm2_V_s": 1.09}}, "by_band_in_r²SCAN_for_equal_paths": {"about": "The bands near the Fermi level, upwards in energy, but for those with next to no part. Two that a screw axis sticks together on a face of the zone count as one.", "bands": [{"percent_of_the_conductivity": 46.5, "part_of_the_mean_Hall_coefficient_1e-10_m3_C": 11.3}, {"percent_of_the_conductivity": 53.5, "part_of_the_mean_Hall_coefficient_1e-10_m3_C": -13.3}]}, "magnetoresistance": {"about": "The rise of the resistivity in a field, in % and to no finer than 0.001, for equal paths. It depends only on the field times the path. A mean is over fields and currents along x, y and z. These values have no lab check.", "transverse_mean": {"r²SCAN": {"100 T nm": 2.8, "1000 T nm": 84.0}, "PBEsol": {"100 T nm": 2.6, "1000 T nm": 79.0}, "LAK": {"100 T nm": 3.3, "1000 T nm": 92.0}, "HSE06": {"100 T nm": 2.5, "1000 T nm": 80.0}, "r²SCAN with spin–orbit coupling": {"100 T nm": 3.5, "1000 T nm": 96.0}}, "longitudinal_mean": {"r²SCAN": {"100 T nm": 1.7, "1000 T nm": 33.0}, "PBEsol": {"100 T nm": 1.5, "1000 T nm": 31.0}, "LAK": {"100 T nm": 1.9, "1000 T nm": 35.0}, "HSE06": {"100 T nm": 1.5, "1000 T nm": 31.0}, "r²SCAN with spin–orbit coupling": {"100 T nm": 1.4, "1000 T nm": 25.0}}, "in_r²SCAN_at_100_T_nm": {"field along x": {"current along x": 1.9, "current along y": 2.7, "current along z": 2.0}, "field along y": {"current along x": 3.4, "current along y": 1.5, "current along z": 1.8}, "field along z": {"current along x": 4.0, "current along y": 3.1, "current along z": 1.5}}}, "Fermi_surface": {"r²SCAN": {"rho_lambda_1e-16_ohm_m2": {"along a": 31.4, "along b": 24.6, "along c": 31.4, "mean": 28.8}, "mean_speed_1e5_m_s": 3.94, "ballistic_conductance_1e15_S_m2": {"(001)": 0.241, "(100)": 0.233, "(010)": 0.279, "(110)": 0.278, "(101)": 0.246, "(011)": 0.274, "(111)": 0.272}}, "PBEsol": {"rho_lambda_1e-16_ohm_m2": {"along a": 30.3, "along b": 23.8, "along c": 30.2, "mean": 27.7}, "mean_speed_1e5_m_s": 3.9, "ballistic_conductance_1e15_S_m2": {"(001)": 0.25, "(100)": 0.242, "(010)": 0.287, "(110)": 0.288, "(101)": 0.255, "(011)": 0.284, "(111)": 0.283}}, "LAK": {"rho_lambda_1e-16_ohm_m2": {"along a": 35.8, "along b": 26.2, "along c": 32.5, "mean": 31.0}, "mean_speed_1e5_m_s": 3.8, "ballistic_conductance_1e15_S_m2": {"(001)": 0.231, "(100)": 0.209, "(010)": 0.265, "(110)": 0.258, "(101)": 0.23, "(011)": 0.258, "(111)": 0.253}}, "HSE06": {"rho_lambda_1e-16_ohm_m2": {"along a": 29.0, "along b": 24.0, "along c": 31.0, "mean": 27.7}, "mean_speed_1e5_m_s": 4.53, "ballistic_conductance_1e15_S_m2": {"(001)": 0.248, "(100)": 0.248, "(010)": 0.284, "(110)": 0.291, "(101)": 0.255, "(011)": 0.28, "(111)": 0.281}}, "r²SCAN with spin–orbit coupling": {"rho_lambda_1e-16_ohm_m2": {"along a": 31.9, "along b": 25.1, "along c": 31.7, "mean": 29.2}, "mean_speed_1e5_m_s": 3.85, "ballistic_conductance_1e15_S_m2": {"(001)": 0.238, "(100)": 0.228, "(010)": 0.273, "(110)": 0.274, "(101)": 0.243, "(011)": 0.269, "(111)": 0.268}}}, "at_0_K": {"Hall_coefficient_1e-10_m3_C": {"r²SCAN": {"equal_mean_free_paths": {"field along a": -1.23, "field along b": -8.37, "field along c": 0.509, "mean": -3.03}, "equal_relaxation_times": {"field along a": 5.0, "field along b": -11.5, "field along c": 9.38, "mean": 0.973}}}, "largest_change_of_a_component_with_finer_meshes_and_sheets_in_r²SCAN": {"equal_mean_free_paths": {"1e-10_m3_C": 0.015, "percent_of_the_largest_component": 0.2}, "equal_relaxation_times": {"1e-10_m3_C": 0.008, "percent_of_the_largest_component": 0.1}}}, "copper_calculated_likewise": {"Hall_coefficient_at_295_K_1e-10_m3_C": {"with_the_phonons'_scattering": {"r²SCAN": -0.399, "PBEsol": -0.389, "RPBE": -0.477}, "equal_mean_free_paths": {"r²SCAN": -0.357, "PBEsol": -0.358, "LAK": -0.35, "HSE06": -0.375}, "equal_relaxation_times": {"r²SCAN": -0.452, "PBEsol": -0.453, "LAK": -0.444, "HSE06": -0.472}}, "transverse_magnetoresistance_at_100_T_nm_percent": {"r²SCAN": 0.027, "PBEsol": 0.027, "LAK": 0.027, "HSE06": 0.028}}, "structure_in_r²SCAN": {"conventional_cell": {"lengths_A": [8.7538, 4.9714, 6.6473], "angles_deg": [90.0, 90.0, 90.0]}, "primitive_vectors_A": [[8.7538, 0.0, 0.0], [0.0, 4.9714, 0.0], [0.0, 0.0, 6.6473]], "fractional_sites": [["Ba", 0.1813, 0.25, 0.1309], ["Ba", 0.3187, 0.75, 0.6309], ["Ba", 0.8187, 0.75, 0.8691], ["Ba", 0.6813, 0.25, 0.3691], ["Ag", 0.033, 0.25, 0.613], ["Ag", 0.467, 0.75, 0.113], ["Ag", 0.967, 0.75, 0.387], ["Ag", 0.533, 0.25, 0.887]]}, "notes_on_the_results": {"doubts": ["In HSE06 the program warned of a possible lower state, with a gap or unpaired spins, though true metals can get that warning too. None was searched for.", "The mean Hall coefficient's sign depends on the scattering: r²SCAN's for equal paths is the opposite of that for equal times, and so may be wrong.", "In r²SCAN its bands' parts of the mean Hall coefficient for equal paths nearly cancel, so unequal scattering could change even its sign."]}, "run_times": ["r²SCAN relaxation of the crystal, with a search for lower electronic states, in our DFT code (8 atoms): 132 s on 32 vCPUs (AMD EPYC).", "r²SCAN Fermi sheets at 295 K, with their orbits in a magnetic field, in our DFT code (8 atoms): 347 s on 16 vCPUs (Intel Xeon).", "r²SCAN Fermi sheets at 0 K, with their orbits in a magnetic field, in our DFT code, 2 runs (8 atoms): 95 to 151 s each on 16 vCPUs (Intel Xeon).", "PBEsol Fermi sheets at 295 K, with their orbits in a magnetic field, in our DFT code (8 atoms): 163 s on 16 vCPUs (Intel Xeon).", "LAK Fermi sheets at 295 K, with their orbits in a magnetic field, in our DFT code (8 atoms): 116 s on 16 vCPUs (AMD EPYC).", "HSE06 Fermi sheets at 295 K, with their orbits in a magnetic field, in our DFT code (8 atoms): 331 s on 16 vCPUs (Intel Xeon).", "r²SCAN with spin–orbit coupling Fermi sheets at 295 K, with their orbits in a magnetic field, in our DFT code, in which at least one calculation stopped for want of memory: 189 s on 16 vCPUs (AMD EPYC).", "r²SCAN with spin–orbit coupling Fermi sheets at 295 K, with their orbits in a magnetic field, in our DFT code (8 atoms): 113 s on 16 vCPUs (Intel Xeon).", "r²SCAN with spin–orbit coupling Fermi sheets at 295 K, for the sum over their triangles, in our DFT code (8 atoms): 88 s on 16 vCPUs (AMD EPYC)."]}